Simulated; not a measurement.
{"material": "amorphous Ti₀.₉Ta₀.₁O₂.₀₅ on InAlAs₂", "family": "amorphous insulators on silicon, germanium and other cubic channels", "design": {"channel": "InAlAs2", "host": "Ti", "guest": "Ta", "share": 0.1, "nitrogen": 0}, "what": "one cell of amorphous Ti₀.₉Ta₀.₁O₂.₀₅", "formula": "Ta4Ti31O72", "method": "Quenched from the melt with the learned potential PET-MAD, which also gave the vibrations, and relaxed with its cell in r²SCAN (our DFT code). The gap with vibrations is from one snapshot, so its difference from the gap at rest is noisy. A gap is at Γ. It passes over one filled level for every 20 anions, and up to as many empty ones that are spread over fewer than ten atoms. The number of empty levels that are passed over is 2 in r²SCAN, 2 in HSE06, and in dielectric-dependent PBE0 2 at rest and 3 in the snapshot. So those four gaps may not all end on the same level. With 2 empty levels passed over in each, and the same filled ones, the gaps would be 3.67, 4.87, 5.54 and 5.33 eV. Our DFT code is version 0.2.0, and VASP is version 6.6.1, in our patched build r10. PET-MAD gives forces in two ways, as the gradient of its energy and by a quicker direct prediction, which needn't agree with it. This cell was quenched with the gradient, and the glasses in the method's own check against measurements with the direct forces. The optical permittivity is from r²SCAN in VASP.", "check_against_measurements": {"summary": "This method failed its check, against internal photoemission from one group on 12 channels and photoemission from seven groups on silicon. Between channels, a change in the insulator's conduction edge over the channel's valence edge was 0.68 eV off (root mean square), where 0.5 was allowed and predicting no change gives 0.70. A change of insulator was 0.69 eV off for electrons, against 0.64, and 0.87 for holes, against 0.92. Without silica, both were about twice as far off as predicting no change. Against internal photoemission, the conduction edges of insulators other than silica lay 0.5 eV too low on silicon, on average, and 0.5 eV too high on germanium. Barriers for holes were 0.7 eV too high on average, and Al₂O₃'s and HfO₂'s on silicon 0.9 to 2.3 eV too high. Nine of the alloy channels weren't compared, SiGe among them. The channel's gap, which the barrier for electrons subtracts, is unchecked, as are the density, the permittivity and the bonds.", "properties": {}}, "caveats": ["By our own rule, a cell is partly crystallised if its cations' strongest Bragg peak is over half a perfect crystal's. Glassy ones have 0.15 to 0.4 of it, and some lie between.", "The hybrid's gaps of these glasses can miss those of real films by about 2 eV either way. Silica's is 9.9 eV against a measured 8.9 (Afanas'ev and Stesmans, 2000)."], "quench_ps": 14.4, "partly_crystallised": false, "density_g_cm3": 3.523, "optical_permittivity_zz": 4.166, "gap_ev": {"r2scan": 3.671, "hse06": 4.87, "dielectric_dependent_pbe0": 5.541, "dielectric_dependent_pbe0_with_vibrations": 5.346}, "cations": {"Ta": {"anions_around": 5.75, "median_bond_angstrom": 1.985}, "Ti": {"anions_around": 4.774, "median_bond_angstrom": 1.854}}, "largest_force_left_ev_angstrom": 0.028, "structure_from_learned_potential": {"lattice_angstrom": [[11.643, 0.0, 0.0], [0.0, 11.643, 0.0], [0.0, 0.0, 11.643]], "sites_fractional": [["O", 0.2781, 0.4208, 0.0919], ["O", 0.7255, 0.5431, 0.1146], ["O", 0.4333, 0.9779, 0.2709], ["O", 0.9523, 0.1699, 0.7687], ["O", 0.8766, 0.7116, 0.5931], ["O", 0.6066, 0.5026, 0.8902], ["Ti", 0.9421, 0.9522, 0.0758], ["Ti", 0.8575, 0.5682, 0.6779], ["Ti", 0.7089, 0.8109, 0.8071], ["Ti", 0.1223, 0.1266, 0.2082], ["Ti", 0.3409, 0.3809, 0.6067], ["Ti", 0.0186, 0.6818, 0.0544], ["Ti", 0.1854, 0.171, 0.4561], ["O", 0.8603, 0.6801, 0.0438], ["O", 0.0007, 0.0239, 0.202], ["O", 0.281, 0.1705, 0.9076], ["Ti", 0.4399, 0.2243, 0.8233], ["O", 0.7551, 0.2305, 0.8689], ["O", 0.8144, 0.1078, 0.3065], ["Ti", 0.3124, 0.4509, 0.2384], ["O", 0.9976, 0.5302, 0.7167], ["O", 0.161, 0.2184, 0.0848], ["Ti", 0.5056, 0.7873, 0.577], ["Ta", 0.8319, 0.4044, 0.1004], ["O", 0.5838, 0.7943, 0.7144], ["O", 0.2564, 0.0656, 0.5606], ["O", 0.3949, 0.6801, 0.5541], ["O", 0.0608, 0.9116, 0.6262], ["O", 0.785, 0.5389, 0.5156], ["O", 0.7696, 0.4349, 0.7104], ["Ti", 0.5113, 0.2899, 0.4027], ["Ti", 0.9105, 0.8834, 0.6053], ["O", 0.7967, 0.6643, 0.3091], ["Ti", 0.2344, 0.3143, 0.9841], ["O", 0.471, 0.1413, 0.4749], ["O", 0.5141, 0.1334, 0.9368], ["O", 0.1904, 0.7329, 0.6983], ["O", 0.6764, 0.9577, 0.8547], ["Ti", 0.5322, 0.0032, 0.8634], ["O", 0.4491, 0.6308, 0.9827], ["O", 0.6051, 0.7524, 0.1679], ["O", 0.0946, 0.6733, 0.1909], ["O", 0.221, 0.0748, 0.318], ["Ti", 0.1284, 0.5188, 0.8173], ["O", 0.8542, 0.0321, 0.5819], ["O", 0.6339, 0.734, 0.4972], ["O", 0.1646, 0.6518, 0.4569], ["O", 0.0286, 0.8354, 0.023], ["Ta", 0.428, 0.5071, 0.8652], ["O", 0.0662, 0.6034, 0.9317], ["O", 0.8284, 0.0355, 0.003], ["Ta", 0.4922, 0.7661, 0.049], ["O", 0.0832, 0.2454, 0.3083], ["O", 0.9726, 0.4441, 0.4278], ["Ti", 0.5388, 0.0251, 0.3657], ["O", 0.6552, 0.738, 0.9523], ["O", 0.6686, 0.3368, 0.3884], ["O", 0.2765, 0.5607, 0.8568], ["O", 0.8416, 0.8646, 0.7434], ["O", 0.3573, 0.8885, 0.6466], ["O", 0.8116, 0.4468, 0.9399], ["Ti", 0.726, 0.2324, 0.2695], ["O", 0.9715, 0.4707, 0.1547], ["O", 0.2292, 0.8241, 0.3179], ["O", 0.1342, 0.3775, 0.8827], ["O", 0.3633, 0.8093, 0.1331], ["O", 0.9228, 0.2751, 0.031], ["Ti", 0.9221, 0.1658, 0.6131], ["Ti", 0.4046, 0.0378, 0.5891], ["Ti", 0.2034, 0.8884, 0.6948], ["Ti", 0.8199, 0.3981, 0.447], ["O", 0.4193, 0.3472, 0.2916], ["O", 0.1688, 0.4706, 0.3002], ["Ti", 0.2459, 0.6385, 0.5861], ["Ti", 0.0272, 0.3983, 0.2939], ["O", 0.4369, 0.4936, 0.7113], ["Ti", 0.2015, 0.6681, 0.3046], ["O", 0.3403, 0.6017, 0.2621], ["Ti", 0.8156, 0.9511, 0.3166], ["O", 0.3406, 0.2644, 0.7014], ["O", 0.3918, 0.3571, 0.9175], ["O", 0.2091, 0.948, 0.8382], ["Ti", 0.1905, 0.0504, 0.9554], ["O", 0.2576, 0.3, 0.4874], ["O", 0.4676, 0.8871, 0.9452], ["Ti", 0.6959, 0.3703, 0.8236], ["O", 0.713, 0.2909, 0.1258], ["O", 0.7886, 0.6481, 0.804], ["O", 0.4717, 0.3805, 0.5183], ["O", 0.8401, 0.2842, 0.546], ["O", 0.5037, 0.9326, 0.5025], ["O", 0.8579, 0.8555, 0.4395], ["O", 0.0523, 0.1678, 0.5325], ["Ti", 0.2965, 0.9225, 0.2234], ["O", 0.5621, 0.3027, 0.774], ["O", 0.2231, 0.4929, 0.6406], ["O", 0.221, 0.0023, 0.1042], ["Ti", 0.7551, 0.706, 0.1698], ["Ti", 0.7791, 0.6984, 0.4636], ["Ta", 0.8904, 0.1625, 0.9216], ["O", 0.8348, 0.8652, 0.1786], ["O", 0.8518, 0.3485, 0.2814], ["O", 0.6661, 0.9377, 0.3329], ["O", 0.5841, 0.1623, 0.2935], ["O", 0.4648, 0.0747, 0.7328], ["O", 0.0345, 0.0634, 0.965], ["Ti", 0.7303, 0.5931, 0.9454]]}, "structure_after_r2scan": {"lattice_angstrom": [[11.55, -0.092, -0.408], [-0.092, 11.577, 0.157], [-0.408, 0.157, 11.861]], "sites_fractional": [["O", 0.275, 0.4551, 0.0957], ["O", 0.7464, 0.5395, 0.1123], ["O", 0.4291, 0.9735, 0.2704], ["O", 0.9438, 0.1681, 0.7731], ["O", 0.8699, 0.7161, 0.6042], ["O", 0.6124, 0.5122, 0.887], ["Ti", 0.9402, 0.9523, 0.0841], ["Ti", 0.8532, 0.5671, 0.6832], ["Ti", 0.7062, 0.8172, 0.801], ["Ti", 0.1345, 0.1301, 0.2207], ["Ti", 0.3509, 0.3873, 0.608], ["Ti", 0.0249, 0.6971, 0.0507], ["Ti", 0.18, 0.1641, 0.4649], ["O", 0.8656, 0.6932, 0.039], ["O", 0.0039, 0.0348, 0.1979], ["O", 0.2449, 0.1873, 0.9131], ["Ti", 0.4041, 0.2201, 0.8436], ["O", 0.7428, 0.2267, 0.8614], ["O", 0.8165, 0.1067, 0.3084], ["Ti", 0.3128, 0.4634, 0.2434], ["O", 0.9968, 0.5251, 0.7222], ["O", 0.1861, 0.2429, 0.1252], ["Ti", 0.5304, 0.779, 0.5527], ["Ta", 0.8355, 0.3914, 0.1038], ["O", 0.6091, 0.7624, 0.689], ["O", 0.2533, 0.0356, 0.5689], ["O", 0.3977, 0.6987, 0.5299], ["O", 0.0552, 0.9157, 0.6378], ["O", 0.7963, 0.5378, 0.5186], ["O", 0.7532, 0.4397, 0.714], ["Ti", 0.5154, 0.2921, 0.4101], ["Ti", 0.9044, 0.887, 0.6131], ["O", 0.8122, 0.6588, 0.3117], ["Ti", 0.2281, 0.3323, 0.007], ["O", 0.4722, 0.1381, 0.4689], ["O", 0.4473, 0.0858, 0.9218], ["O", 0.2166, 0.7526, 0.6798], ["O", 0.6352, 0.955, 0.8164], ["Ti", 0.4824, 0.9771, 0.8213], ["O", 0.446, 0.6021, 0.9731], ["O", 0.6166, 0.7365, 0.1521], ["O", 0.0782, 0.6608, 0.1916], ["O", 0.224, 0.0782, 0.3368], ["Ti", 0.1173, 0.5165, 0.8406], ["O", 0.8476, 0.0345, 0.5782], ["O", 0.6396, 0.7255, 0.4648], ["O", 0.1577, 0.6801, 0.4486], ["O", 0.0456, 0.852, 0.0381], ["Ta", 0.4377, 0.4792, 0.8569], ["O", 0.0834, 0.629, 0.9341], ["O", 0.8241, 0.0188, 0.9878], ["Ta", 0.4995, 0.742, 0.0237], ["O", 0.0808, 0.2373, 0.3271], ["O", 0.9806, 0.4464, 0.4292], ["Ti", 0.5364, 0.0248, 0.367], ["O", 0.6554, 0.7357, 0.9392], ["O", 0.6727, 0.3393, 0.3885], ["O", 0.2715, 0.5229, 0.8367], ["O", 0.8401, 0.8749, 0.7509], ["O", 0.3942, 0.912, 0.69], ["O", 0.8099, 0.4403, 0.9423], ["Ti", 0.7235, 0.2326, 0.275], ["O", 0.9828, 0.4464, 0.1571], ["O", 0.2233, 0.8255, 0.2803], ["O", 0.1014, 0.3846, 0.9215], ["O", 0.3796, 0.7976, 0.1092], ["O", 0.9106, 0.2605, 0.0342], ["Ti", 0.9238, 0.1652, 0.6186], ["Ti", 0.4126, 0.0434, 0.5884], ["Ti", 0.2127, 0.9086, 0.6865], ["Ti", 0.8279, 0.4012, 0.4469], ["O", 0.4218, 0.3595, 0.3009], ["O", 0.1743, 0.4706, 0.3098], ["Ti", 0.2543, 0.6524, 0.5709], ["Ti", 0.0331, 0.3912, 0.304], ["O", 0.4402, 0.5046, 0.7046], ["Ti", 0.1948, 0.6702, 0.3032], ["O", 0.3381, 0.6135, 0.274], ["Ti", 0.8111, 0.9498, 0.3184], ["O", 0.3169, 0.2974, 0.7267], ["O", 0.3836, 0.3461, 0.9497], ["O", 0.2122, 0.9581, 0.8302], ["Ti", 0.1844, 0.0494, 0.9506], ["O", 0.2729, 0.2777, 0.4986], ["O", 0.4561, 0.8464, 0.9092], ["Ti", 0.6895, 0.3737, 0.8303], ["O", 0.7078, 0.2851, 0.13], ["O", 0.8028, 0.6481, 0.8096], ["O", 0.4869, 0.3671, 0.5328], ["O", 0.8471, 0.2897, 0.551], ["O", 0.5104, 0.9331, 0.5081], ["O", 0.8613, 0.8554, 0.4433], ["O", 0.0581, 0.1667, 0.5538], ["Ti", 0.3114, 0.9042, 0.1895], ["O", 0.5309, 0.3259, 0.8213], ["O", 0.2403, 0.4978, 0.5842], ["O", 0.2304, 0.0155, 0.1027], ["Ti", 0.7668, 0.6983, 0.1694], ["Ti", 0.7902, 0.6966, 0.4592], ["Ta", 0.8811, 0.1557, 0.9184], ["O", 0.8382, 0.8663, 0.1853], ["O", 0.8522, 0.348, 0.2856], ["O", 0.6616, 0.9364, 0.3329], ["O", 0.5808, 0.1639, 0.2985], ["O", 0.4597, 0.1193, 0.7139], ["O", 0.0337, 0.0723, 0.9712], ["Ti", 0.7452, 0.596, 0.9418]]}, "run_times": ["r²SCAN and HSE06 on the channel's crystal in our DFT code (8 atoms): 322 s on 16 vCPUs (Intel Xeon).", "melt and quench of the insulator on the channel with PET-MAD, 10 runs (234 atoms): 878 to 1,435 s each on 16 vCPUs (AMD EPYC, Intel Xeon).", "r²SCAN relaxation of the stack in our DFT code, 10 runs (234 atoms): 280 to 949 s each on 16 vCPUs (Intel Xeon).", "melt, quench and vibrations of the glass with PET-MAD, on its energy's gradient, 6 runs (107 atoms): 3,656 to 4,447 s each on 4 vCPUs (AMD EPYC).", "r²SCAN relaxation of the glass in our DFT code, 6 runs (107 atoms): 217 to 1,549 s each on 16 vCPUs (AMD EPYC, Intel Xeon).", "levels of the glass in our DFT code, once with HSE06 and twice with dielectric-dependent PBE0, 6 runs (107 atoms): 373 to 1,463 s each on 16 vCPUs (AMD EPYC, Intel Xeon)."]}